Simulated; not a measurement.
{"formula": "In2Se3", "space_group": "Cc", "property": "surface energy and band edges", "of": {"face": "(1 0 0)", "terminations": ["Se, with In at 2.51 Å beneath it as cut", "Se, with Se at 0.27 Å and In at 1.00 Å beneath it as cut"]}, "method": {"name": "r²SCAN+rVV10 on a slab", "program": "dft"}, "notes": ["The cut isn't flat, but goes round some atoms.", "The cut breaks 4.6 In–Se (2.53 to 2.63 Å) bonds per nm², for the two new faces together.", "The slab's two sides differ, so its energy and stress are their means, and any pair of numbers is in the order of the terminations.", "The slab is bare and stoichiometric. A learned potential (PET-OMat) chose its cut."], "caution": "Some of these results are doubtful; see the notes after them.", "values": {"mean_surface_energy_J_per_m2": null, "ionisation_energy_eV": null, "electron_affinity_eV": null}, "structure": {"cell": {"a": 7.093, "b": 12.275, "c": 7.077, "beta": 109.23}, "sites": [["In", "4a", 0, 0.0847, 0], ["In", "4a", 0.0281, 0.2558, 0.5036], ["Se", "4a", 0.1249, 0.4243, 0.3517], ["Se", "4a", 0.138, 0.2669, 0.8956], ["Se", "4a", 0.1781, 0.0801, 0.3912]], "relaxed_in": "r²SCAN+rVV10", "starting_structure": "a calculated one from the Alexandria database", "slab": {"atoms": 60, "thickness_A": 20.1, "surface_cell": {"a": 7.08, "b": 12.27, "gamma": 90.0}}}, "ground_state": {"method": "r²SCAN+rVV10", "program": "dft", "energy_above_hull_meV_per_atom": 9, "magnetic_order": "none"}, "notes_on_the_results": {"notes": ["As cut, the slab has an electric field inside, from a polar cut or from charge that passes between its sides, and it wasn't relaxed. Another termination of this face needn't have one. Such a field tilts a slab's levels, and makes its energy depend on its thickness. So its figures are unreliable, and none is given as a value.", "The remaining notes are on the crystal's structure and ground state.", "The crystal lies 9 meV per atom above another structure of this formula, one built by analogy with a form of In₂S₃, in space group I4_1/amd.", "At its size, the gap in r²SCAN+rVV10 is typically 20 to 40% too narrow, by our tests, and can be under half the real one."], "on_the_method": {"known_error": "None applies, since it gives no value."}}, "run_times": {"this_property": ["The learned potential PET-OMat, first guess at the structure, which DFT may not use (10 atoms): 8 s on 4 vCPUs (Intel Xeon).", "The learned potential PET-OMat, screening and relaxations of candidate slabs, 4 runs (at most 128 atoms): from 50 s (1 face) to 5.5 min (14 faces) on 16 vCPUs, summing to 8.8 min.", "r²SCAN+rVV10 relaxation in a fixed cell, 8 runs (cell with vacuum): from 24 s (30 atoms, 9 k-points, 5 steps) to 2.7 min (40 atoms, 36 k-points, 6 steps) on 16 vCPUs (AMD EPYC), summing to 8.0 min.", "r²SCAN+rVV10 single point, 26 runs: from 8 s (20 atoms, 24 k-points) to 4.6 min (60 atoms, 40 k-points, cell with vacuum) on 16 vCPUs, summing to 34 min.", "r²SCAN+rVV10 single point, 6 runs: from 13 s (10 atoms, 36 k-points) to 28 s (30 atoms, 4 k-points, cell with vacuum) on 4 vCPUs (AMD EPYC), summing to 1.9 min.", "r²SCAN+rVV10 single point with band energies, 2 runs (40 atoms, 9 k-points, bands at 20 k-points, cell with vacuum): 55 s each on 16 vCPUs (AMD EPYC).", "r²SCAN+rVV10 single point with band energies, 2 runs (10 atoms, bands at 1 k-point): 9 s (3×3×3 k-mesh) and 14 s (4×4×4 k-mesh) on 4 vCPUs (AMD EPYC).", "HSE06 single point (10 atoms, 4×4×4 k-mesh): 27 s on 16 vCPUs (AMD EPYC).", "HSE06 single point, 3 runs (30 atoms, cell with vacuum): from 47 s (4 k-points) to 2.6 min (9 k-points) on 16 vCPUs (AMD EPYC), summing to 4.2 min.", "Together these used 15 vCPU-hours.", "These runs were for 8 cuts of its faces together."]}}